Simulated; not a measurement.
{"material": "amorphous Al₀.₈Si₀.₂O₀.₃₆N₀.₈₃ on InAlAs₂", "family": "amorphous insulators on silicon, germanium and other cubic channels", "design": {"channel": "InAlAs2", "host": "Al", "guest": "Si", "share": 0.2, "nitrogen": 0.7}, "what": "one periodic stack of amorphous Al₀.₈Si₀.₂O₀.₃₆N₀.₈₃ and InAlAs₂(001), with two interfaces", "formula": "Al93In24As40N77O34Si17", "method": "A stack is periodic, with two abrupt interfaces on InAlAs₂(001), and has no native oxide, interlayer, hydrogen or fixed charge. Both of the channel's faces end in Al and In. The insulator has just enough extra anions to take the electrons of the faces' cut bonds. The channel is an unstrained, ordered cell of eight atoms, and not a random alloy. The insulator was melted and quenched between the faces by the learned potential PET-MAD, with every mass set to 25 u, under restraints that keep the channel whole, its back bonds free of anions, the anions apart and the film unpolarised. Then r²SCAN relaxed it for up to about eight steps at one k-point, with the channel's inner planes held, and lined up the two sides by the potentials at their atoms. The insulator's edges are medians over 6 cells of the glass alone, which PET-MAD quenched and r²SCAN relaxed. They are from PBE0 with 1/ε∞ of exact exchange, in one snapshot of PET-MAD's zero-point and 300 K vibrations. The channel's edges are HSE06's at r²SCAN's lattice, with the valence edge raised as spin–orbit coupling raises r²SCAN's. The code is our DFT code, but for the channel's lattice and spin–orbit shift and the glass's ε∞, which are VASP's.", "check_against_measurements": {"summary": "This method failed its check, against internal photoemission from one group on 12 channels and photoemission from seven groups on silicon. Between channels, a change in the insulator's conduction edge over the channel's valence edge was 0.68 eV off (root mean square), where 0.5 was allowed and predicting no change gives 0.70. A change of insulator was 0.69 eV off for electrons, against 0.64, and 0.87 for holes, against 0.92. Without silica, both were about twice as far off as predicting no change. Against internal photoemission, the conduction edges of insulators other than silica lay 0.5 eV too low on silicon, on average, and 0.5 eV too high on germanium. Barriers for holes were 0.7 eV too high on average, and Al₂O₃'s and HfO₂'s on silicon 0.9 to 2.3 eV too high. Nine of the alloy channels weren't compared, SiGe among them. The channel's gap, which the barrier for electrons subtracts, is unchecked, as are the density, the permittivity and the bonds.", "properties": {}}, "caveats": ["The potential feels no long-range field, and it sets where the ions near the interface end up, and so the interface's dipole. Melting eight pairs again in r²SCAN moved their mean barriers by up to 0.7 eV, and the standard errors leave that out.", "A stack has a gap if r²SCAN gives it over 0.3 eV at its one k-point. The others are averaged in, and the mean is unsound if they are the majority.", "By our own rule, a cell is partly crystallised if its cations' strongest Bragg peak is over half a perfect crystal's. Glassy ones have 0.15 to 0.4 of it, and some lie between.", "The hybrid's gaps of these glasses can miss those of real films by about 2 eV either way. Silica's is 9.9 eV against a measured 8.9 (Afanas'ev and Stesmans, 2000)."], "this_stack": {"electron_barrier_ev": 2.02, "hole_barrier_ev": 1.182, "r2scan_gap_at_one_k_point_ev": 1.272}, "mean_of_all_stacks": {"electron_barrier_ev": 1.475, "hole_barrier_ev": 1.726, "percent_with_a_gap": 90.0}, "partly_crystallised": false, "strongest_bragg_peak_of_the_cations": 0.134, "mean_atom_of_the_channel_faces": {"bonds_to_insulator_anions": 1.812, "bonds_to_insulator_cations": 0.438, "bonds_along_the_face": 0.0, "share_with_under_four_bonds": 0.188}, "largest_force_left_ev_angstrom": 0.124, "quench_ps": 13.8, "structure_from_learned_potential": {"lattice_angstrom": [[11.771, 0.0, 0.0], [0.0, 11.771, 0.0], [0.0, 0.0, 33.257]], "sites_fractional": [["Al", 0.0186, 0.0158, 0.4488], ["In", 0.2304, 0.2275, 0.4254], ["Al", 0.9578, 0.4929, 0.4834], ["In", 0.2848, 0.7326, 0.4366], ["Al", 0.519, 0.9941, 0.4509], ["In", 0.797, 0.2807, 0.4288], ["Al", 0.5571, 0.5152, 0.4421], ["In", 0.7709, 0.7478, 0.4259], ["As", 0.101, 0.3877, 0.4014], ["As", 0.4093, 0.1237, 0.3999], ["As", 0.1238, 0.8671, 0.4037], ["As", 0.418, 0.6129, 0.3946], ["As", 0.625, 0.372, 0.3945], ["As", 0.9158, 0.1267, 0.3943], ["As", 0.6233, 0.886, 0.3977], ["As", 0.9233, 0.6115, 0.4019], ["Al", 0.0131, 0.2617, 0.3513], ["In", 0.2555, 0.9988, 0.3568], ["Al", 0.0088, 0.7514, 0.3553], ["In", 0.2508, 0.4979, 0.3556], ["Al", 0.5031, 0.2514, 0.3525], ["In", 0.7608, 0.0109, 0.3536], ["Al", 0.5091, 0.7564, 0.3525], ["In", 0.7636, 0.5115, 0.3544], ["As", 0.1142, 0.125, 0.3097], ["As", 0.3858, 0.375, 0.3097], ["As", 0.1142, 0.625, 0.3097], ["As", 0.3858, 0.875, 0.3097], ["As", 0.6142, 0.125, 0.3097], ["As", 0.8858, 0.375, 0.3097], ["As", 0.6142, 0.625, 0.3097], ["As", 0.8858, 0.875, 0.3097], ["Al", 0.0, 0.0, 0.2655], ["In", 0.25, 0.25, 0.2655], ["Al", 0.0, 0.5, 0.2655], ["In", 0.25, 0.75, 0.2655], ["Al", 0.5, 0.0, 0.2655], ["In", 0.75, 0.25, 0.2655], ["Al", 0.5, 0.5, 0.2655], ["In", 0.75, 0.75, 0.2655], ["As", 0.1142, 0.375, 0.2212], ["As", 0.3858, 0.125, 0.2212], ["As", 0.1142, 0.875, 0.2212], ["As", 0.3858, 0.625, 0.2212], ["As", 0.6142, 0.375, 0.2212], ["As", 0.8858, 0.125, 0.2212], ["As", 0.6142, 0.875, 0.2212], ["As", 0.8858, 0.625, 0.2212], ["Al", 0.0, 0.25, 0.177], ["In", 0.25, 0.0, 0.177], ["Al", 0.0, 0.75, 0.177], ["In", 0.25, 0.5, 0.177], ["Al", 0.5, 0.25, 0.177], ["In", 0.75, 0.0, 0.177], ["Al", 0.5, 0.75, 0.177], ["In", 0.75, 0.5, 0.177], ["As", 0.1142, 0.125, 0.1327], ["As", 0.3858, 0.375, 0.1327], ["As", 0.1142, 0.625, 0.1327], ["As", 0.3858, 0.875, 0.1327], ["As", 0.6142, 0.125, 0.1327], ["As", 0.8858, 0.375, 0.1327], ["As", 0.6142, 0.625, 0.1327], ["As", 0.8858, 0.875, 0.1327], ["Al", 0.9974, 0.0075, 0.0862], ["In", 0.2449, 0.2512, 0.0885], ["Al", 0.9892, 0.5124, 0.0906], ["In", 0.2455, 0.7557, 0.0864], ["Al", 0.4956, 0.0051, 0.0869], ["In", 0.7449, 0.2503, 0.0862], ["Al", 0.4975, 0.5013, 0.0895], ["In", 0.7386, 0.7612, 0.0894], ["As", 0.0998, 0.3844, 0.0494], ["As", 0.3788, 0.1302, 0.0414], ["As", 0.1042, 0.8785, 0.0386], ["As", 0.3948, 0.6333, 0.0446], ["As", 0.5924, 0.3694, 0.0435], ["As", 0.8891, 0.138, 0.0378], ["As", 0.601, 0.8747, 0.0397], ["As", 0.8785, 0.6414, 0.0474], ["Al", 0.9771, 0.3123, 0.9948], ["In", 0.249, 0.9997, 0.9971], ["Al", 0.975, 0.7606, 0.9929], ["In", 0.2584, 0.4891, 0.0126], ["Al", 0.4433, 0.2863, 0.9923], ["In", 0.7726, 0.9725, 0.0052], ["Al", 0.5224, 0.7182, 0.9906], ["In", 0.7295, 0.5116, 0.0117], ["Si", 0.4908, 0.402, 0.6401], ["Al", 0.4298, 0.5479, 0.5132], ["Al", 0.6873, 0.4877, 0.6986], ["O", 0.6455, 0.4218, 0.9455], ["N", 0.1285, 0.4102, 0.595], ["Al", 0.3523, 0.713, 0.9126], ["Si", 0.6711, 0.5472, 0.9271], ["Si", 0.2286, 0.2637, 0.863], ["N", 0.3449, 0.4321, 0.7262], ["N", 0.0734, 0.0918, 0.6312], ["Al", 0.6036, 0.7038, 0.8659], ["N", 0.4384, 0.6826, 0.8626], ["N", 0.2959, 0.055, 0.6673], ["N", 0.3182, 0.855, 0.8884], ["O", 0.8262, 0.1796, 0.4844], ["N", 0.6215, 0.5539, 0.8801], ["Al", 0.1836, 0.849, 0.7148], ["N", 0.3301, 0.4735, 0.5498], ["Al", 0.8677, 0.5046, 0.8759], ["N", 0.6739, 0.9939, 0.8293], ["N", 0.2394, 0.9816, 0.5911], ["Al", 0.6221, 0.4207, 0.552], ["N", 0.4763, 0.4564, 0.8062], ["O", 0.7279, 0.9139, 0.7605], ["Si", 0.9828, 0.8464, 0.6687], ["Al", 0.9733, 0.3098, 0.7261], ["Al", 0.6158, 0.1217, 0.9219], ["N", 0.6601, 0.8497, 0.593], ["N", 0.1261, 0.8701, 0.6592], ["N", 0.5447, 0.3583, 0.5949], ["Al", 0.8962, 0.9566, 0.9262], ["Al", 0.7871, 0.1805, 0.5759], ["N", 0.0077, 0.1614, 0.7137], ["N", 0.9655, 0.5359, 0.7379], ["N", 0.868, 0.8191, 0.6339], ["Si", 0.3447, 0.1725, 0.7957], ["Al", 0.7276, 0.9387, 0.8769], ["Al", 0.531, 0.7603, 0.5755], ["Al", 0.7985, 0.0621, 0.799], ["N", 0.8596, 0.3306, 0.7748], ["O", 0.4809, 0.8924, 0.8286], ["N", 0.1014, 0.9502, 0.8438], ["N", 0.201, 0.6757, 0.5752], ["Al", 0.9423, 0.874, 0.5203], ["O", 0.4385, 0.4241, 0.8947], ["N", 0.4397, 0.6987, 0.5297], ["Al", 0.8212, 0.291, 0.6568], ["Al", 0.4147, 0.7507, 0.7261], ["Al", 0.094, 0.6014, 0.7126], ["N", 0.678, 0.274, 0.5344], ["N", 0.163, 0.7126, 0.7377], ["Al", 0.3071, 0.4404, 0.9212], ["O", 0.4171, 0.6311, 0.766], ["N", 0.7645, 0.0604, 0.9185], ["Al", 0.8176, 0.8822, 0.5838], ["Al", 0.3238, 0.1988, 0.6507], ["N", 0.3943, 0.6436, 0.6857], ["O", 0.2538, 0.8457, 0.52], ["N", 0.0346, 0.9164, 0.5596], ["N", 0.3465, 0.1853, 0.7421], ["O", 0.3194, 0.2221, 0.5972], ["Al", 0.4965, 0.2091, 0.7172], ["N", 0.809, 0.7211, 0.7422], ["Al", 0.0167, 0.0742, 0.8603], ["Al", 0.1123, 0.4001, 0.6499], ["Al", 0.7503, 0.7451, 0.9397], ["N", 0.8925, 0.2836, 0.5561], ["N", 0.1007, 0.2027, 0.8744], ["Al", 0.0385, 0.3425, 0.9012], ["N", 0.956, 0.902, 0.7129], ["N", 0.5301, 0.117, 0.5798], ["Si", 0.1882, 0.9954, 0.6411], ["O", 0.9805, 0.6889, 0.68], ["Al", 0.9944, 0.8302, 0.85], ["Al", 0.9201, 0.2867, 0.8263], ["Si", 0.7438, 0.2757, 0.7455], ["N", 0.4816, 0.1787, 0.815], ["N", 0.6471, 0.8196, 0.9026], ["O", 0.7023, 0.9251, 0.6868], ["Al", 0.3421, 0.5878, 0.5955], ["N", 0.2544, 0.2787, 0.8132], ["N", 0.3952, 0.9032, 0.4637], ["N", 0.2509, 0.0583, 0.9372], ["N", 0.334, 0.1033, 0.5187], ["Si", 0.0634, 0.1927, 0.668], ["N", 0.5577, 0.4718, 0.4968], ["N", 0.6598, 0.717, 0.815], ["O", 0.3379, 0.2139, 0.8849], ["N", 0.0426, 0.6509, 0.9639], ["N", 0.879, 0.3453, 0.8779], ["Al", 0.2238, 0.6759, 0.7845], ["Al", 0.8814, 0.8629, 0.7587], ["O", 0.1993, 0.3852, 0.8883], ["N", 0.0354, 0.0115, 0.9171], ["N", 0.8789, 0.1399, 0.8414], ["Al", 0.1046, 0.6311, 0.9136], ["O", 0.675, 0.6107, 0.4509], ["Si", 0.5199, 0.6358, 0.6578], ["O", 0.6498, 0.2434, 0.8891], ["N", 0.2794, 0.5905, 0.4833], ["Al", 0.1729, 0.8453, 0.5721], ["O", 0.8431, 0.7775, 0.5442], ["Al", 0.0931, 0.0616, 0.5765], ["N", 0.3414, 0.3881, 0.9712], ["Si", 0.2084, 0.1783, 0.5087], ["Al", 0.9239, 0.4724, 0.7852], ["Al", 0.1853, 0.9463, 0.895], ["O", 0.812, 0.5736, 0.6742], ["N", 0.7233, 0.2111, 0.6246], ["O", 0.6607, 0.5461, 0.7461], ["O", 0.8586, 0.5572, 0.8239], ["O", 0.2569, 0.5929, 0.9188], ["Al", 0.1113, 0.1429, 0.9301], ["Si", 0.8789, 0.6275, 0.7141], ["Al", 0.9356, 0.5437, 0.9529], ["N", 0.5049, 0.2126, 0.9487], ["N", 0.5051, 0.0297, 0.8989], ["O", 0.5951, 0.2986, 0.7508], ["Si", 0.844, 0.6285, 0.5496], ["N", 0.1964, 0.2737, 0.6709], ["Al", 0.7989, 0.2061, 0.8852], ["N", 0.1702, 0.9816, 0.7471], ["Al", 0.891, 0.6562, 0.6348], ["Al", 0.6127, 0.9809, 0.5668], ["N", 0.6124, 0.0464, 0.4927], ["N", 0.7214, 0.5511, 0.5487], ["N", 0.5698, 0.4965, 0.6644], ["N", 0.5497, 0.7892, 0.7504], ["N", 0.3529, 0.4567, 0.6347], ["N", 0.8565, 0.8459, 0.9659], ["N", 0.9766, 0.3196, 0.6622], ["Al", 0.5272, 0.3144, 0.7977], ["Al", 0.8046, 0.6843, 0.7996], ["N", 0.813, 0.5944, 0.9205], ["N", 0.4832, 0.2553, 0.6599], ["Al", 0.3126, 0.0285, 0.7211], ["Al", 0.3587, 0.0855, 0.5734], ["Al", 0.0429, 0.3256, 0.5563], ["Al", 0.6771, 0.0271, 0.7247], ["Al", 0.7206, 0.531, 0.4933], ["N", 0.2731, 0.8026, 0.8072], ["O", 0.8716, 0.8848, 0.8785], ["O", 0.0669, 0.727, 0.8772], ["N", 0.1151, 0.1899, 0.5458], ["N", 0.4346, 0.7812, 0.953], ["Al", 0.4921, 0.8795, 0.915], ["N", 0.0694, 0.4619, 0.5201], ["Si", 0.3143, 0.5206, 0.6837], ["Al", 0.6127, 0.864, 0.7962], ["Al", 0.5525, 0.3374, 0.9164], ["O", 0.0263, 0.4008, 0.8179], ["Al", 0.5737, 0.6414, 0.7724], ["Si", 0.5779, 0.225, 0.6149], ["O", 0.3377, 0.8745, 0.7166], ["Al", 0.523, 0.0439, 0.8405], ["N", 0.8262, 0.4039, 0.4794], ["O", 0.929, 0.9968, 0.7812], ["N", 0.2408, 0.5262, 0.7962], ["Al", 0.1621, 0.3951, 0.7954], ["Al", 0.2219, 0.4533, 0.5052], ["N", 0.9402, 0.6028, 0.5868], ["O", 0.5375, 0.0689, 0.7185], ["Al", 0.5664, 0.1662, 0.5255], ["N", 0.17, 0.5226, 0.6762], ["Al", 0.2037, 0.9435, 0.8002], ["Al", 0.285, 0.3713, 0.5902], ["Al", 0.0859, 0.5527, 0.5723], ["N", 0.7622, 0.3479, 0.7019], ["O", 0.2404, 0.3052, 0.488], ["Al", 0.2461, 0.3051, 0.7231], ["Al", 0.4812, 0.5237, 0.8566], ["O", 0.8873, 0.4298, 0.9833], ["Al", 0.2736, 0.6883, 0.5263], ["O", 0.4828, 0.9044, 0.5544], ["N", 0.6489, 0.6427, 0.9688], ["Si", 0.8123, 0.2936, 0.514], ["O", 0.1149, 0.3469, 0.747], ["Al", 0.0207, 0.0269, 0.7384], ["Al", 0.6743, 0.7943, 0.7189], ["Al", 0.3895, 0.1233, 0.9205], ["N", 0.1581, 0.0844, 0.4684], ["N", 0.896, 0.9491, 0.4766], ["N", 0.0482, 0.2703, 0.9507], ["N", 0.4748, 0.6581, 0.6092], ["O", 0.0128, 0.5017, 0.9052], ["N", 0.7522, 0.1363, 0.7524], ["Al", 0.7765, 0.0409, 0.4984], ["Si", 0.3711, 0.8065, 0.8426], ["O", 0.916, 0.7849, 0.8067], ["Al", 0.277, 0.9864, 0.4859], ["N", 0.7759, 0.0258, 0.557], ["Al", 0.6981, 0.8329, 0.6457], ["Al", 0.4204, 0.8422, 0.5127], ["O", 0.8831, 0.6133, 0.5012], ["O", 0.3063, 0.0484, 0.8119], ["Si", 0.3681, 0.4992, 0.7727], ["N", 0.627, 0.722, 0.6721]]}, "structure_after_r2scan": {"lattice_angstrom": [[11.771, 0.0, 0.0], [0.0, 11.771, 0.0], [0.0, 0.0, 33.257]], "sites_fractional": [["Al", 0.0042, 0.0098, 0.4505], ["In", 0.2214, 0.2209, 0.4277], ["Al", 0.9421, 0.4853, 0.4869], ["In", 0.2768, 0.7296, 0.4388], ["Al", 0.5041, 0.9891, 0.4512], ["In", 0.787, 0.2756, 0.4302], ["Al", 0.5465, 0.514, 0.4437], ["In", 0.7642, 0.7483, 0.43], ["As", 0.0979, 0.3817, 0.4011], ["As", 0.4014, 0.1228, 0.4005], ["As", 0.116, 0.8633, 0.4046], ["As", 0.4106, 0.6129, 0.3955], ["As", 0.6174, 0.3708, 0.3957], ["As", 0.9089, 0.1252, 0.3952], ["As", 0.6158, 0.8815, 0.3989], ["As", 0.9141, 0.6136, 0.4033], ["Al", 0.0089, 0.2578, 0.3515], ["In", 0.2508, 0.995, 0.3576], ["Al", 0.0035, 0.748, 0.3556], ["In", 0.2478, 0.4946, 0.3563], ["Al", 0.4998, 0.2491, 0.3528], ["In", 0.7557, 0.0058, 0.3547], ["Al", 0.5055, 0.7529, 0.3529], ["In", 0.7596, 0.5082, 0.3557], ["As", 0.1142, 0.125, 0.3097], ["As", 0.3858, 0.375, 0.3097], ["As", 0.1142, 0.625, 0.3097], ["As", 0.3858, 0.875, 0.3097], ["As", 0.6142, 0.125, 0.3097], ["As", 0.8858, 0.375, 0.3097], ["As", 0.6142, 0.625, 0.3097], ["As", 0.8858, 0.875, 0.3097], ["Al", 0.0, 0.0, 0.2655], ["In", 0.25, 0.25, 0.2655], ["Al", 0.0, 0.5, 0.2655], ["In", 0.25, 0.75, 0.2655], ["Al", 0.5, 0.0, 0.2655], ["In", 0.75, 0.25, 0.2655], ["Al", 0.5, 0.5, 0.2655], ["In", 0.75, 0.75, 0.2655], ["As", 0.1142, 0.375, 0.2212], ["As", 0.3858, 0.125, 0.2212], ["As", 0.1142, 0.875, 0.2212], ["As", 0.3858, 0.625, 0.2212], ["As", 0.6142, 0.375, 0.2212], ["As", 0.8858, 0.125, 0.2212], ["As", 0.6142, 0.875, 0.2212], ["As", 0.8858, 0.625, 0.2212], ["Al", 0.0, 0.25, 0.177], ["In", 0.25, 0.0, 0.177], ["Al", 0.0, 0.75, 0.177], ["In", 0.25, 0.5, 0.177], ["Al", 0.5, 0.25, 0.177], ["In", 0.75, 0.0, 0.177], ["Al", 0.5, 0.75, 0.177], ["In", 0.75, 0.5, 0.177], ["As", 0.1142, 0.125, 0.1327], ["As", 0.3858, 0.375, 0.1327], ["As", 0.1142, 0.625, 0.1327], ["As", 0.3858, 0.875, 0.1327], ["As", 0.6142, 0.125, 0.1327], ["As", 0.8858, 0.375, 0.1327], ["As", 0.6142, 0.625, 0.1327], ["As", 0.8858, 0.875, 0.1327], ["Al", 0.9961, 0.0071, 0.0861], ["In", 0.2427, 0.2528, 0.0886], ["Al", 0.9879, 0.5126, 0.0905], ["In", 0.2426, 0.7574, 0.0869], ["Al", 0.4936, 0.0057, 0.087], ["In", 0.7431, 0.2513, 0.0869], ["Al", 0.495, 0.5017, 0.0896], ["In", 0.7365, 0.7634, 0.0892], ["As", 0.0932, 0.3806, 0.0496], ["As", 0.3735, 0.1273, 0.0418], ["As", 0.0971, 0.8724, 0.039], ["As", 0.3871, 0.6315, 0.0457], ["As", 0.5848, 0.3634, 0.0447], ["As", 0.8836, 0.1361, 0.0387], ["As", 0.5943, 0.8736, 0.0395], ["As", 0.8706, 0.6364, 0.0476], ["Al", 0.9674, 0.3061, 0.9961], ["In", 0.2455, 0.9903, 0.9979], ["Al", 0.965, 0.7545, 0.9937], ["In", 0.2459, 0.4925, 0.0121], ["Al", 0.4324, 0.2837, 0.9934], ["In", 0.7627, 0.9746, 0.0035], ["Al", 0.5115, 0.7154, 0.992], ["In", 0.7193, 0.5063, 0.0121], ["Si", 0.4732, 0.3959, 0.6418], ["Al", 0.4137, 0.5419, 0.5149], ["Al", 0.6683, 0.4801, 0.701], ["O", 0.6343, 0.4164, 0.9472], ["N", 0.1107, 0.4034, 0.5974], ["Al", 0.3379, 0.7067, 0.915], ["Si", 0.6582, 0.542, 0.9287], ["Si", 0.2144, 0.2572, 0.8646], ["N", 0.3277, 0.4255, 0.7282], ["N", 0.0572, 0.0851, 0.6331], ["Al", 0.5881, 0.698, 0.868], ["N", 0.4232, 0.6761, 0.8652], ["N", 0.2783, 0.0486, 0.6689], ["N", 0.3039, 0.8486, 0.891], ["O", 0.808, 0.1728, 0.4857], ["N", 0.607, 0.5484, 0.8822], ["Al", 0.1662, 0.8415, 0.7169], ["N", 0.3137, 0.4673, 0.5517], ["Al", 0.8552, 0.4974, 0.878], ["N", 0.6585, 0.9875, 0.8317], ["N", 0.2222, 0.9751, 0.5927], ["Al", 0.6049, 0.4136, 0.5536], ["N", 0.4599, 0.4509, 0.808], ["O", 0.7113, 0.9071, 0.7629], ["Si", 0.9657, 0.8385, 0.6712], ["Al", 0.957, 0.301, 0.7285], ["Al", 0.6018, 0.1159, 0.9241], ["N", 0.6426, 0.8421, 0.5957], ["N", 0.1089, 0.8629, 0.6614], ["N", 0.5293, 0.352, 0.597], ["Al", 0.8856, 0.9491, 0.9274], ["Al", 0.7693, 0.1725, 0.5777], ["N", 0.9894, 0.1527, 0.7155], ["N", 0.9484, 0.5291, 0.7402], ["N", 0.8507, 0.8122, 0.6359], ["Si", 0.3291, 0.1644, 0.7975], ["Al", 0.7126, 0.9312, 0.8791], ["Al", 0.5134, 0.7537, 0.5774], ["Al", 0.783, 0.055, 0.8011], ["N", 0.8419, 0.324, 0.7772], ["O", 0.4659, 0.8854, 0.8318], ["N", 0.0869, 0.9425, 0.8457], ["N", 0.1842, 0.6704, 0.5766], ["Al", 0.9239, 0.8671, 0.5221], ["O", 0.4266, 0.4165, 0.8963], ["N", 0.4245, 0.693, 0.5311], ["Al", 0.8038, 0.2813, 0.6596], ["Al", 0.3984, 0.7451, 0.7272], ["Al", 0.0769, 0.5949, 0.7151], ["N", 0.6598, 0.2666, 0.5359], ["N", 0.1465, 0.7058, 0.7403], ["Al", 0.2949, 0.4324, 0.9224], ["O", 0.3956, 0.626, 0.7679], ["N", 0.751, 0.0533, 0.9215], ["Al", 0.7989, 0.8752, 0.5862], ["Al", 0.3058, 0.1923, 0.6525], ["N", 0.3768, 0.6369, 0.6874], ["O", 0.2395, 0.8399, 0.5214], ["N", 0.0188, 0.9104, 0.5604], ["N", 0.3303, 0.1774, 0.7437], ["O", 0.3018, 0.2167, 0.5991], ["Al", 0.4803, 0.2015, 0.7188], ["N", 0.7911, 0.7137, 0.7446], ["Al", 0.0028, 0.0672, 0.8619], ["Al", 0.0948, 0.3931, 0.6525], ["Al", 0.7377, 0.7396, 0.9416], ["N", 0.8751, 0.2752, 0.5577], ["N", 0.0872, 0.1957, 0.8761], ["Al", 0.0251, 0.3355, 0.9025], ["N", 0.9377, 0.8939, 0.7151], ["N", 0.5118, 0.1105, 0.5817], ["Si", 0.1711, 0.988, 0.643], ["O", 0.9624, 0.6823, 0.6825], ["Al", 0.9799, 0.8229, 0.8514], ["Al", 0.9035, 0.2799, 0.8284], ["Si", 0.7266, 0.2686, 0.7478], ["N", 0.4659, 0.1714, 0.8168], ["N", 0.6324, 0.8131, 0.9049], ["O", 0.686, 0.9175, 0.6891], ["Al", 0.325, 0.5814, 0.5979], ["N", 0.2397, 0.2717, 0.8147], ["N", 0.3808, 0.8975, 0.4648], ["N", 0.2391, 0.0515, 0.9385], ["N", 0.3177, 0.0974, 0.5203], ["Si", 0.0459, 0.1853, 0.6701], ["N", 0.542, 0.4673, 0.4977], ["N", 0.6431, 0.7106, 0.8172], ["O", 0.3235, 0.2085, 0.8868], ["N", 0.0331, 0.6432, 0.9657], ["N", 0.8651, 0.3381, 0.8802], ["Al", 0.2153, 0.6686, 0.7857], ["Al", 0.8636, 0.8553, 0.7611], ["O", 0.1858, 0.3789, 0.8899], ["N", 0.0237, 0.0053, 0.9186], ["N", 0.8641, 0.133, 0.8438], ["Al", 0.092, 0.6238, 0.9149], ["O", 0.6637, 0.6083, 0.4533], ["Si", 0.5025, 0.6288, 0.6595], ["O", 0.6384, 0.2361, 0.8912], ["N", 0.265, 0.5851, 0.4847], ["Al", 0.1563, 0.8389, 0.5734], ["O", 0.8242, 0.7708, 0.5464], ["Al", 0.0764, 0.0548, 0.5784], ["N", 0.3296, 0.3846, 0.9731], ["Si", 0.1921, 0.1723, 0.5107], ["Al", 0.9074, 0.4652, 0.7874], ["Al", 0.1715, 0.9399, 0.8968], ["O", 0.7941, 0.5655, 0.6768], ["N", 0.7056, 0.202, 0.6267], ["O", 0.6399, 0.5389, 0.7483], ["O", 0.8424, 0.5497, 0.8262], ["O", 0.244, 0.5856, 0.921], ["Al", 0.0995, 0.1366, 0.9319], ["Si", 0.8612, 0.6199, 0.7166], ["Al", 0.9242, 0.5372, 0.9547], ["N", 0.4922, 0.2083, 0.9501], ["N", 0.4912, 0.0242, 0.9012], ["O", 0.5772, 0.2912, 0.7528], ["Si", 0.8265, 0.6217, 0.5522], ["N", 0.1786, 0.2663, 0.6732], ["Al", 0.7869, 0.1988, 0.8881], ["N", 0.1526, 0.9744, 0.7488], ["Al", 0.8724, 0.6492, 0.6375], ["Al", 0.5953, 0.9741, 0.5709], ["N", 0.5961, 0.0413, 0.4927], ["N", 0.7051, 0.5431, 0.5508], ["N", 0.5524, 0.4898, 0.6662], ["N", 0.5319, 0.7826, 0.753], ["N", 0.3353, 0.4508, 0.6365], ["N", 0.8462, 0.839, 0.9672], ["N", 0.959, 0.312, 0.6644], ["Al", 0.5094, 0.308, 0.7997], ["Al", 0.7877, 0.6765, 0.8019], ["N", 0.8005, 0.5876, 0.9225], ["N", 0.4656, 0.249, 0.6616], ["Al", 0.2929, 0.0219, 0.7229], ["Al", 0.3408, 0.0805, 0.5753], ["Al", 0.0256, 0.3182, 0.5588], ["Al", 0.6621, 0.0199, 0.7269], ["Al", 0.7072, 0.5257, 0.4954], ["N", 0.2584, 0.7961, 0.8093], ["O", 0.8572, 0.8793, 0.8801], ["O", 0.0506, 0.72, 0.8793], ["N", 0.0985, 0.1832, 0.5476], ["N", 0.4199, 0.7767, 0.9553], ["Al", 0.4761, 0.8738, 0.9164], ["N", 0.0544, 0.4554, 0.523], ["Si", 0.2965, 0.5147, 0.6858], ["Al", 0.5963, 0.8572, 0.7984], ["Al", 0.5418, 0.3319, 0.9178], ["O", 0.0098, 0.3926, 0.8199], ["Al", 0.5549, 0.6352, 0.7748], ["Si", 0.5604, 0.2185, 0.6169], ["O", 0.3207, 0.8688, 0.7185], ["Al", 0.5079, 0.0378, 0.8429], ["N", 0.8109, 0.3972, 0.4814], ["O", 0.9126, 0.9884, 0.7837], ["N", 0.224, 0.5188, 0.7982], ["Al", 0.1456, 0.3877, 0.7974], ["Al", 0.206, 0.4482, 0.5071], ["N", 0.9225, 0.5959, 0.5894], ["O", 0.5238, 0.0631, 0.7196], ["Al", 0.5496, 0.1573, 0.5269], ["N", 0.1521, 0.5171, 0.6782], ["Al", 0.1877, 0.9357, 0.8018], ["Al", 0.2667, 0.3654, 0.5923], ["Al", 0.0687, 0.5464, 0.5749], ["N", 0.7434, 0.3398, 0.7041], ["O", 0.2234, 0.2992, 0.4897], ["Al", 0.2297, 0.2981, 0.7251], ["Al", 0.4667, 0.5177, 0.8585], ["O", 0.8766, 0.4234, 0.9851], ["Al", 0.2589, 0.6823, 0.5281], ["O", 0.4689, 0.8979, 0.5559], ["N", 0.6364, 0.6374, 0.9706], ["Si", 0.7945, 0.2859, 0.5158], ["O", 0.0984, 0.3382, 0.7492], ["Al", 0.0028, 0.0183, 0.7403], ["Al", 0.6566, 0.7871, 0.7213], ["Al", 0.3762, 0.1191, 0.9224], ["N", 0.1434, 0.0785, 0.4698], ["N", 0.8795, 0.9413, 0.4776], ["N", 0.0372, 0.2642, 0.952], ["N", 0.4577, 0.6512, 0.6108], ["O", 0.9998, 0.495, 0.9069], ["N", 0.737, 0.1296, 0.7547], ["Al", 0.7582, 0.0338, 0.4997], ["Si", 0.3552, 0.8001, 0.845], ["O", 0.8991, 0.7766, 0.8089], ["Al", 0.2618, 0.9801, 0.4875], ["N", 0.7564, 0.0178, 0.5586], ["Al", 0.6809, 0.8254, 0.6483], ["Al", 0.406, 0.8368, 0.5143], ["O", 0.8679, 0.6065, 0.5038], ["O", 0.2897, 0.0409, 0.8136], ["Si", 0.351, 0.4921, 0.7746], ["N", 0.6089, 0.7151, 0.6744]]}, "definitions": "The barrier for holes is the channel's valence edge less the insulator's, and that for electrons is the insulator's conduction edge less the channel's. By our own rule, the glass's valence edge passes over one filled level for every 20 anions, which in oxides usually puts it 0.2 to 0.7 eV under the highest, and with nitrogen can put it further. Its conduction edge passes over up to as many empty levels that are spread over fewer than ten atoms.", "run_times": ["r²SCAN and HSE06 on the channel's crystal in our DFT code (8 atoms): 322 s on 16 vCPUs (Intel Xeon).", "melt, quench and vibrations of the glass with PET-MAD, 6 runs (131 atoms): 1,709 to 1,812 s each on 4 vCPUs (Intel Xeon).", "r²SCAN relaxation of the glass in our DFT code, 6 runs (131 atoms): 104 to 210 s each on 16 vCPUs (AMD EPYC, Intel Xeon).", "levels of the glass in our DFT code, once with HSE06 and twice with dielectric-dependent PBE0, 6 runs (131 atoms): 132 to 283 s each on 16 vCPUs (AMD EPYC).", "melt and quench of the insulator on the channel with PET-MAD, 10 runs (285 atoms): 717 to 1,866 s each on 16 vCPUs (AMD EPYC, Intel Xeon).", "r²SCAN relaxation of the stack in our DFT code, 10 runs (285 atoms): 189 to 485 s each on 16 vCPUs (AMD EPYC, Intel Xeon)."]}